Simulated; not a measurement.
{"formula": "CaMgAu2Sb2", "space_group": "Pm", "property": "plasma frequency and Fermi velocity", "method": {"name": "r²SCAN", "program": "The DFT code and BoltzTraP2 26.3.1", "known_error": "In our tests on 28 metals, its plasma frequencies missed the measured ones by 13% in the median and were mostly too high, most of all in the magnets Fe and FeSn, at 1.7 and 2.6 times the measured."}, "notes": ["BoltzTraP2 interpolated the bands from 1974 irreducible k-points. The sums over the Fermi surface are at 300 K, without spin–orbit coupling. The plasma frequency is Drude's, unscreened. All electrons are taken to have one mean free path λ, which isn't calculated. Correlations that make electrons heavier are left out."], "caution": "Some of these results are doubtful; see the notes after them.", "values": {"plasma_frequency_eV": 0.98, "rms_fermi_velocity_1e5_m_per_s": 3.8, "resistivity_times_mean_free_path_1e-16_ohm_m2": 211, "lowest_plasma_frequency_eV": 0.92, "highest_plasma_frequency_eV": 1.02, "resistivity_times_mean_free_path_along_best_axis_1e-16_ohm_m2": 198, "resistivity_times_mean_free_path_along_worst_axis_1e-16_ohm_m2": 238}, "structure": {"cell": {"a": 9.394, "b": 4.68, "c": 14.032, "beta": 109.18}, "sites": [["Ca", "1a", 0, 0, 0], ["Ca", "1a", 0.2491, 0, 0.4975], ["Ca", "1a", 0.507, 0, 0.9969], ["Ca", "1b", 0.1249, 0.5, 0.7411], ["Mg", "1a", 0.7461, 0, 0.4923], ["Mg", "1b", 0.3761, 0.5, 0.2471], ["Mg", "1b", 0.6455, 0.5, 0.7481], ["Mg", "1b", 0.8765, 0.5, 0.2513], ["Au", "1a", 0.1909, 0, 0.8736], ["Au", "1a", 0.4437, 0, 0.3657], ["Au", "1a", 0.6878, 0, 0.859], ["Au", "1a", 0.9247, 0, 0.3684], ["Au", "1b", 0.0707, 0.5, 0.138], ["Au", "1b", 0.3494, 0.5, 0.6326], ["Au", "1b", 0.5714, 0.5, 0.134], ["Au", "1b", 0.7997, 0.5, 0.609], ["Sb", "1a", 0.1265, 0, 0.2518], ["Sb", "1a", 0.381, 0, 0.7471], ["Sb", "1a", 0.6263, 0, 0.2467], ["Sb", "1a", 0.8743, 0, 0.7389], ["Sb", "1b", 0.2533, 0.5, 0.0016], ["Sb", "1b", 0.4997, 0.5, 0.4898], ["Sb", "1b", 0.7538, 0.5, 0.9971], ["Sb", "1b", 0.9968, 0.5, 0.4929]], "relaxed_in": "r²SCAN", "starting_structure": "a calculated one from the Open Quantum Materials Database"}, "ground_state": {"method": "r²SCAN", "program": "dft", "energy_above_hull_meV_per_atom": 11, "magnetic_order": "none"}, "notes_on_the_results": {"notes": ["The plasma frequency is 1.02 eV along b, 1.00 at 4° from a and 0.92 at 4° from the normal to the ab plane, with a root mean square of 0.98. On their own k-mesh, these sums have 0.062 states per eV and atom at the Fermi level.", "The resistivity times λ is 198 × 10⁻¹⁶ Ω m² at 7° from a, 201 along b and 238 at 7° from the normal to the ab plane, with a harmonic mean of 211.", "In this method it has few carriers, whose number rests on a slight overlap of the bands, so these figures are only rough."]}, "run_times": {"this_property": ["r²SCAN single point with band energies, 11 runs (24 atoms, 72 k-points): from 80 s (bands at 42 k-points) to 9.3 min (bands at 320 k-points) on 16 vCPUs, summing to 41 min.", "BoltzTraP2, band interpolation and Boltzmann transport, 5 runs (24 atoms): from 2 s (6 bands, 42 irreducible k-points) to 20 s (7 bands, 1,974 irreducible k-points) on 4 vCPUs, summing to 30 s.", "Together these used 11 vCPU-hours."]}}